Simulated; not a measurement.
{"formula": "Tl2TcBrCl6", "space_group": "P1", "property": "band gap", "method": {"name": "HSE06, without phonons or spin–orbit coupling", "program": "dft", "known_error": "In our one test on a magnet of a 4d or 5d metal HSE06's gap was about 2 eV wider than the measured one, and in 44 magnetic insulators of 3d metals it missed by 0.7 eV on average."}, "notes": ["The least direct gap is taken within one spin.", "HSE06's band edges were sought on its k-mesh, at points where the ground state's bands lie at or near their edges, and where its own levels pointed to a narrower gap. So a place that symmetry doesn't fix is usually taken from those bands, and is only rough.", "Spin–orbit coupling, which is left out, may change this gap.", "Coordinates of k are in the reciprocal axes of the conventional cell.", "The remaining notes are on the crystal's structure and ground state.", "r²SCAN+rVV10 can choose the wrong magnetic order, or give one to a crystal that really has none."], "caution": "The crystal's structure or ground state is in some doubt; see the notes after the results.", "values": {"band_gap_eV": 1.08, "gap_type": "between opposite spins", "valence_top_at": "near k = (−0.17, 0.56, 0.1)", "conduction_bottom_at": "near k = (0.02, −0.31, 0.16)", "least_direct_gap_eV": 1.78, "least_direct_gap_at": "zone-boundary point k = (0.5, −0.5, 0)", "band_gap_with_spin_orbit_eV": null}, "structure": {"cell": {"a": 6.586, "b": 6.787, "c": 8.603, "alpha": 90.8, "beta": 112.38, "gamma": 119.17}, "sites": [["Tl", "1a", 0, 0, 0], ["Tl", "1a", 0.0653, 0.5856, 0.6211], ["Tc", "1a", 0.3019, 0.1957, 0.4964], ["Br", "1a", 0.2783, 0.6964, 0.9803], ["Cl", "1a", 0.082, 0.1711, 0.664], ["Cl", "1a", 0.0936, 0.3558, 0.3103], ["Cl", "1a", 0.5204, 0.0499, 0.6942], ["Cl", "1a", 0.5285, 0.2147, 0.3382], ["Cl", "1a", 0.6328, 0.5807, 0.6589], ["Cl", "1a", 0.9628, 0.8158, 0.335]], "relaxed_in": "r²SCAN+rVV10", "starting_structure": "a calculated one from the Alexandria database"}, "ground_state": {"method": "r²SCAN+rVV10", "program": "dft", "energy_above_hull_meV_per_atom": 118, "band_gap_eV": 0.56, "band_gap_with_spin_orbit_eV": 0.54, "magnetic_order": "ferromagnetic"}, "notes_on_the_results": {"notes": ["The valence top is in the minority spin, and the conduction bottom in the other.", "HSE06 with spin–orbit coupling isn't set up here for magnets. The change that the coupling makes in r²SCAN+rVV10 would leave a gap of 1.06 eV, but what it does to this partly filled shell there needn't hold in HSE06.", "The remaining notes are on the crystal's structure and ground state.", "The crystal's relaxation moved far from the starting structure."]}, "run_times": {"this_property": ["HSE06 single point with band energies (10 atoms, 36 k-points, bands at 11 k-points, spin-polarised): 31 s on 16 vCPUs (AMD EPYC)."]}}